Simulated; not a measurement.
{"title": "A matched pair for the selective deposition of Ru: Ru(cymene)(chd), with no inhibitor, on Ru(0001) and on SiOCH", "precursor": "Ru(cymene)(chd) [(1,3-cyclohexadiene)(p-cymene)ruthenium]", "co-reactant": "H₂ [hydrogen]", "series": ["Selective deposition: each precursor, with no inhibitor, on two surfaces. The first is bare Ru(0001), and the second is methylated amorphous SiO₂ (a model of SiOCH), with 2.8 Si–CH₃ and 1.4 OH per nm²", "Selective deposition: Ru(cymene)(chd) [(1,3-cyclohexadiene)(p-cymene)ruthenium], with no inhibitor, on two surfaces. The first is bare Ru(0001), and the second is each member in turn"], "method": "Plane-wave PAW DFT, on periodic slabs. Learned potentials quenched any glass and proposed the poses and paths, and r²SCAN+rVV10 refined the lowest, so it gives the structures, bond lengths and charges. The other functionals' energies are single points on those structures, with hybrids only where the slab has a gap. A lower pose or path may exist, and only a few sorts of first reaction were searched.", "known_errors": "Such calculations failed our test of whether they predict a measured selectivity. A kinetic rule, which we fixed beforehand, turned their energies into a call of growth on one surface, on the other, or with no selectivity. It was right for 22 of 50 published cases (44%), where always saying “no selectivity” is right for 25. Of the 25 selective cases it got 6 and had 3 backwards, and it called 9 of the other 25 selective. Where all the functionals agreed it was right for 19 of 38. On 24 further cases it got 11, as does that same guess. This tests the slabs, the energies and that rule together, and says nothing of any one energy's accuracy. The simpler comparisons of rates that are given here weren't tested themselves, and neither they nor the methods' agreement should be read as a forecast of whether or where a film grows. Each surface is one small, ideal patch, which is taken to stay as it is. A rate is that of the most reactive site that was found, however scarce, so a face with few such sites can seem as reactive as one with many. Steps, grain boundaries, dirt, later reactions, the precursor's decomposition in the gas and the growth of nuclei are left out, so a ratio of first steps' rates isn't a film's selectivity. This method's transition states missed our check against measurements: r²SCAN+rVV10 put 18 of 19, mostly of small molecules on silicon and metals, lower against the gas than experiments do, and was off by 0.38 eV on average (76% of their mean size, or 3.7 decades in a rate at 250 °C), and rev-vdW-DF2 by 0.30 eV (59%). A second check judged r²SCAN+rVV10's mean errors by pass marks that we fixed beforehand. Its measurements are mostly of small molecules, and its desorptions mostly of weakly bound ones, near 200 K. The 55 free-energy barriers to desorption from metals were 22% off, mostly too high, which passes, but is no better than guessing one value for all (rev-vdW-DF2 was 30% off, mostly too low, and misses). Without Au and Ag r²SCAN+rVV10's error is 32%, which would miss. The 31 on bare oxides and graphite were 18% off, which passes (rev-vdW-DF2 was 29% off, and misses). The 20 prefactors of desorption were 1.5 decades off, mostly too high, which only just passes, but is no better than guessing one value for all. The 16 free-energy barriers to a first reaction on metals were 26% off, mostly too low, which misses (rev-vdW-DF2 was 26% off, mostly too low, and misses). The 14 free-energy barriers to a layer's decomposition on metals were 51% off, mostly too high, which misses, and is no better than guessing one value for all (rev-vdW-DF2 was 50% off, and misses). The worst was four times too high, in a perfect layer that left its fragments no free site, and 3 more layers gave no value. The 10 chances that a precursor reacts at a collision were 4.2 decades off, too high in 8, which misses, and is no better than guessing one value for all (rev-vdW-DF2 was 4.0 decades off, too high in 8, and misses). About half of those references are our estimates from the dose that saturates a face, whereas the calculation is for its best site. The 12 chances that H₂ or CH₄ reacts at a collision with a metal were 1.6 decades off, too high in 12, which passes (rev-vdW-DF2 was 1.0 decades off, too high in 10, and passes). The 43 full layers' densities were 27% off, which misses. On metals the outcome was right for 42 of 43 molecules that react on heating, and 18 of 27 that leave whole, which misses. Another 5 of its slowest cases hadn't ended. No rate was checked for a precursor of Mo, Ru or Hf, on a native oxide, or for any precursor on a layer. The SiOCH slab may not be in its lowest form. ", "definitions": "Energies are electronic ones, in eV, with no zero-point term. A binding energy, a top and a reaction energy count from the surface and the molecule apart, and are negative where they lie lower. A reaction's top is its highest saddle, or what stands in for one, and its products may lie higher still. Its barrier is that top above the whole molecule's bound state, as it's given. No barrier was searched between that state and the gas or a path's start, so the desorption barrier is taken as the binding's size. A reaction's values are those of the site where its path was followed, and its product may lie lower at another. A table of the fastest reaction's rates takes each method's own fastest at each temperature. A star marks what is bound to the surface, and ·H a molecule or ligand that has taken up a hydrogen.", "rates": {"about": "Rates are by transition-state theory, from each named method's energies on r²SCAN+rVV10's structures, with a value for each temperature. The spread is the range of the methods' logarithms. rev-vdW-DF2 and optB88-vdW are close kin, so their agreement shows little. Gases are ideal, with their translation, rigid rotation, symmetry number and spin. Calculated vibrations are r²SCAN+rVV10's harmonic ones, of the whole molecule and of the surface's light atoms that it engages. A small imaginary one counts as real, and any under 50 cm⁻¹ is raised to that. Estimated vibrations come from a rule of ours, which turns a gas's rigid motions into soft vibrations and is fitted to calculated ones, so their prefactors are only typical ones. On 919 calculated states, most of them outside that fit, it misses the free energy's thermal part by 12% on average (about 13-fold in a rate at 280 °C), and by far more with bulky ligands, so it's shifted to match a like calculated state where there is one. Where H₂ meets a precursor's fragment, the estimate for a top or an added product is instead the median of the like calculated ones, which misses those by 7% on average. Every site is taken to cover 0.2 nm², to match the calculated one, to ignore its neighbours and to trap each molecule that strikes it while it's empty. Desorption follows from that by detailed balance. “At once” marks a constant over kT/h, about 10¹³ s⁻¹, where this theory fails and no spread is given. A reaction's rate is how fast an unreacted site is converted for good, if that were its only reaction. A product can fall back until its by-product leaves, or until a further step uses it up, which is assumed to take a second. Only the time that a site spends unreacted is counted, so a rate can exceed that step's. An H atom that splits off an arriving molecule on a metal is assumed not to return. The rate includes the wait for a molecule, so it can't exceed the collisions, and methods that all reach that limit may still differ on the barrier. Tunnelling, other conformers and a weakly bound molecule's free gliding are left out, so the spread isn't the whole error. These are single steps on an ideal face, and not rates of growth.", "celsius": [150, 250, 350], "pressures_Pa": {"precursor": 10, "co-reactant": 100}}, "surfaces": {"Ru(0001)": {"is": "bare Ru(0001)", "work_function_eV": {"r²SCAN+rVV10": 5.15}}, "SiOCH": {"is": "methylated amorphous SiO₂ (a model of SiOCH), with 2.8 Si–CH₃ and 1.4 OH per nm²", "note": "This is one patch of 1.5 nm² of one glass, whose sites differ from each other and from other patches'. It has strained small rings, and hollows about 5 Å deep. Its methyls are all on top, where a real low-k film also has them inside, and often pores.", "slab's_band_edges_from_the_vacuum_eV": {"r²SCAN+rVV10": {"highest_filled": -7.73, "lowest_empty": -1.43}, "HSE06-D3(BJ)": {"highest_filled": -8.57, "lowest_empty": -1.24}}}}, "precursor_on_the_clean_surfaces": {"SiOCH": {"cell": "1.45 nm², 109 atoms before the gas, 1×1 k-points and 540 eV", "doubts": ["Some of these results are doubtful; see the notes after them."], "whole_molecule": {"held_by": "no bond or hydrogen bond, going by distances", "shortest_distances_Å": {"its Ru to the face's H": 2.81}, "bader_charge_of_the_bound_molecule_e": 0.04, "binding_energy_eV": {"r²SCAN+rVV10": -0.93, "rev-vdW-DF2": -0.79, "optB88-vdW": -1.23, "HSE06-D3(BJ)": -1.02, "ωB97M-V": -1.08, "spread": "0.44 eV (47%)"}, "vibrations": "calculated", "desorption": {"log10_prefactor_per_second_at_250_C": 19.1, "log10_rate_constant_per_second": {"r²SCAN+rVV10": [9.4, 11.3, 12.5], "rev-vdW-DF2": [11.0, 12.6, "at once"], "optB88-vdW": [5.9, 8.4, 10.1], "HSE06-D3(BJ)": [8.3, 10.4, 11.8], "ωB97M-V": [7.6, 9.8, 11.3], "spread": [5.1, 4.2, null]}}}, "fastest_reaction_by_r²SCAN+rVV10_at_250_C": {"equation": "O–H* + Ru(cymene)(chd) → O–Ru(cymene)(chd·H)*", "doubts": ["Some of these results are doubtful; see the notes after them."], "sort": "addition of the face's O–H to its chd ligand and its Ru", "lengths_at_its_top_Å": {"O–H, parting": 1.87, "H–C, forming": 1.14, "Ru–O, forming": 2.92}, "bader_charge_of_the_gas's_atoms_at_its_end_e": 0.72, "vibrations": "calculated", "log10_prefactor_per_second_at_250_C": 12.0, "notes_on_the_results": {"doubts": ["By r²SCAN+rVV10 at 250 °C its product mostly falls back, so its rate rests on the assumed further step, and would be higher if that is quicker."]}}, "other_reactions": [{"equation": "O–H* + Ru(cymene)(chd) → O–Ru(chd)(cymene·H)*", "notes_on_the_results": {"doubts": ["At 250 °C its product mostly falls back.", "A path with a saddle 0.11 eV lower was passed over, for its poorer product or its other stages."]}}, {"equation": "Ru(cymene)(chd) → Ru(cymene)* + chd", "doubts": ["Some of these results are doubtful; see the notes after them."], "r²SCAN+rVV10": {"reaction_energy_with_the_by_product_in_the_gas_eV": 3.01}, "notes_on_the_results": {"doubts": ["Its saddle is that of one stage of the reaction, and wasn't joined to the reactants and the product, so a higher one may lie on the way."]}}], "notes_on_the_results": {"doubts": ["D3's coefficients for Ru switch near these structures, by a step of about 0.13 eV for each such atom, so HSE06-D3(BJ)'s values are less sure."]}}}, "co_reactant_on_the_clean_surface": {"Ru(0001)": {"cell": "1.01 nm², 64 atoms before the gas, 3×3 k-points and 510 eV", "doubts": ["Some of these results are doubtful; see the notes after them."], "whole_molecule": {"held_by": "2 bonds between its H and the face's Ru", "shortest_distances_Å": {"its H to the face's Ru": 1.7}, "its_most_stretched_bond": "H–H, by 28%", "bader_charge_of_the_bound_molecule_e": -0.07, "binding_energy_eV": {"r²SCAN+rVV10": -0.68, "rev-vdW-DF2": -0.51, "optB88-vdW": -0.43, "spread": "0.25 eV (37%)"}, "vibrations": "calculated", "desorption": {"log10_prefactor_per_second_at_250_C": 14.7, "log10_rate_constant_per_second": {"r²SCAN+rVV10": [7.1, 8.5, 9.5], "rev-vdW-DF2": [9.1, 10.2, 10.9], "optB88-vdW": [10.1, 11.0, 11.6], "spread": [3.0, 2.5, 2.1]}}}, "fastest_reaction_by_r²SCAN+rVV10_at_250_C": {"equation": "H₂ → H* + H*", "doubts": ["Some of these results are doubtful; see the notes after them."], "sort": "scission of its H–H bond", "lengths_at_its_top_Å": {"H–H, parting": 1.17}, "bader_charge_of_the_gas's_atoms_at_its_end_e": -0.56, "barrier_eV": {"r²SCAN+rVV10": 0.02, "rev-vdW-DF2": 0.03, "optB88-vdW": 0.04, "spread": "0.02 eV"}, "top_eV": {"r²SCAN+rVV10": -0.66, "rev-vdW-DF2": -0.48, "optB88-vdW": -0.38, "spread": "0.28 eV (42%)"}, "reaction_energy_eV": {"r²SCAN+rVV10": -1.38, "rev-vdW-DF2": -1.17, "optB88-vdW": -1.04, "spread": "0.34 eV (25%)"}, "vibrations": "calculated", "notes_on_the_results": {"doubts": ["By r²SCAN+rVV10 at 250 °C its H could return within a second, so its rate holds only if that H is carried off."]}}, "log10_rate_of_the_fastest_reaction_per_site_per_second": {"r²SCAN+rVV10": [6.3, 6.2, 6.2], "rev-vdW-DF2": [6.3, 6.2, 6.2], "optB88-vdW": [6.3, 6.2, 6.2], "spread": [0.0, 0.0, 0.0]}, "notes_on_the_results": {"doubts": ["The bound molecule has a bond far longer than in the gas (H–H, by 28%), so it's only loosely called whole."]}}}, "co_reactant_on_what_the_precursor_leaves_at_250_C": {"SiOCH": {"the_fragment": "It's the product of O–H* + Ru(cymene)(chd) → O–Ru(cymene)(chd·H)*. The fragment is taken as given. By r²SCAN+rVV10 at 250 °C and 10 Pa it forms at 10^-4.1 s⁻¹ for each site, and falls back at 10^6.8 s⁻¹. ·H₂ marks a ligand that has taken up two hydrogens. An atom that is called the face's may be the fragment's.", "cell": "1.45 nm², 148 atoms before the gas, 1×1 k-points and 540 eV", "whole_molecule": {"held_by": "no bond or hydrogen bond, going by distances", "shortest_distances_Å": {"its H to the face's H": 2.38}, "bader_charge_of_the_bound_molecule_e": 0.0, "binding_energy_eV": {"r²SCAN+rVV10": -0.08, "rev-vdW-DF2": -0.08, "optB88-vdW": -0.11, "HSE06-D3(BJ)": -0.09, "ωB97M-V": -0.1, "spread": "0.03 eV"}, "vibrations": "calculated", "desorption": {"log10_prefactor_per_second_at_250_C": 12.9, "log10_rate_constant_per_second": {"r²SCAN+rVV10": ["at once", 13.0, 13.0], "rev-vdW-DF2": ["at once", 13.0, 13.0], "optB88-vdW": [12.6, 12.7, 12.7], "HSE06-D3(BJ)": [12.8, 12.9, 12.9], "ωB97M-V": [12.8, 12.8, 12.8], "spread": [null, 0.3, 0.3]}}}, "fastest_reaction_by_r²SCAN+rVV10_at_250_C": {"equation": "Ru(cymene)(chd·H)* + H₂ → RuH(cymene)* + chd·H₂", "doubts": ["Some of these results are doubtful; see the notes after them."], "sort": "transfer of its hydrogen to the fragment's chd·H", "lengths_at_its_top_Å": {"H–H, parting": 1.06, "H–C, forming": 1.63, "Ru–H, forming": 1.65}, "barrier_eV": {"rev-vdW-DF2": 0.72, "optB88-vdW": 0.74, "HSE06-D3(BJ)": 0.58, "ωB97M-V": 0.8}, "reaction_energy_with_the_by_product_in_the_gas_eV": {"r²SCAN+rVV10": 0.48, "rev-vdW-DF2": 0.42, "optB88-vdW": 0.55, "HSE06-D3(BJ)": 0.29, "ωB97M-V": 0.43, "spread": "0.26 eV (54%)"}, "desorption_barrier_of_the_by_product_eV": {"r²SCAN+rVV10": 0.46, "rev-vdW-DF2": 0.38, "optB88-vdW": 0.59, "HSE06-D3(BJ)": 0.47, "ωB97M-V": 0.52, "spread": "0.21 eV (46%)"}, "vibrations": "calculated", "log10_prefactor_per_second_at_250_C": 11.6, "notes_on_the_results": {"doubts": ["A stretch of its way has no located saddle, and a higher one may lie there."]}}, "log10_rate_of_the_fastest_reaction_per_site_per_second": {"r²SCAN+rVV10": [-0.8], "rev-vdW-DF2": [-3.3, -1.7, -0.7], "optB88-vdW": [-3.2, -1.7, -0.6], "HSE06-D3(BJ)": [-1.5, -0.3, 0.5], "ωB97M-V": [-4.0, -2.4, -1.2]}, "other_reactions": [{"equation": "Ru(cymene)(chd·H)* + H₂ → RuH(cymene)(chd·H)* + H*, with that H on an atom that held the fragment", "notes_on_the_results": {"doubts": ["At its path's end the fragment's metal has lost its last bond to the face, which the equation doesn't show."]}}, {"equation": "Ru(cymene)(chd·H)* + H₂ → Ru(chd·H)(H₂)* + cymene, with further changes of bonds", "r²SCAN+rVV10": {"reaction_energy_with_the_by_product_in_the_gas_eV": 1.29}, "notes_on_the_results": {"doubts": ["Bonds other than its own changed too, and the energies include that."]}}]}}, "comparison": {"about": "These are calculated steps on ideal slabs, and no forecast of whether or where a film grows, even where the methods agree. A rule that we built on such steps called 22 of 50 published cases of selective deposition rightly (44%), where always saying “no selectivity” gets 25. What follows comes from the same states as the rates above. The precursor's uptake is how often an empty site gains it for at least a second. Where the bound molecule stays that long, every collision is assumed to count, less any that a calculated saddle before that state turns back. Otherwise it's the collisions times the chance of its likeliest reaction that leaves its central atom there. It has a range where a product can fall back or carry that atom off, or where the whole molecule, if it ignored its neighbours, would fill most sites but leaves within a second, as the further step that uses that state up takes a second or no time. Where r²SCAN+rVV10 has a by-product leave within that second, its calculated exit is the further step, and gives no range.", "log10_of_the_precursor's_uptake_on_Ru(0001)_over_that_on_SiOCH": {"r²SCAN+rVV10": ["8.4 to 13.7", "8.2 to 15.0", "8.0 to 15.8"], "rev-vdW-DF2": ["9.8 to 16.1", "9.3 to 16.9", "9.0 to 17.4"], "optB88-vdW": ["5.0 to 10.7", "5.4 to 12.5", "5.7 to 13.7"], "spread": [5.4, 4.4, 3.7]}, "at_250_C": "By r²SCAN+rVV10, on Ru(0001) the precursor binds by 3.4 eV and stays, and is assumed to be taken up at every collision, which is an upper limit, as any barrier on its way in is left out. On Ru(0001) its bound state already has a bond far longer than in the gas, and so is partly reacted. On SiOCH the precursor is taken up by reacting (O–H* + Ru(cymene)(chd) → O–Ru(cymene)(chd·H)*), at under 10^-10 s⁻¹, or at about 10^-4 s⁻¹ if that product, which can fall back, is used up at once. On SiOCH that reaction may have an easier way than the one that is given, so the rate may be too low. Its calculated uptake is at least tenfold faster on Ru(0001) by all 3 methods."}}